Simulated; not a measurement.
{"formula": "Zr2Rh3Pd3", "space_group": "Pmmm", "property": "orbital make-up of the electronic states", "method": {"name": "r²SCAN, with Löwdin's projections of the states", "program": "our DFT code", "known_error": "In our tests on 61 crystals, our DFT code and VASP agreed within 0.05 eV on a centre and 1 point on a share nine times in ten, but another choice of orbitals often changes a share by 10 to 60% of itself, and typically moves a centre by 0.1 eV, or by 0.3 for an early metal's d and 0.7 for a metal's p."}, "notes": ["Our DFT code projects the states on free atoms' orbitals, made orthogonal by Löwdin's method, and our own script averages over energy, so counts and shares are approximate.", "A shell's centre is the mean energy of the middle 80% of its filled states, over all its element's atoms, and its marks are the means around their 10% and 90% points. Its count includes its share of the bonds, so a formally empty shell has one too.", "Energies are from the Fermi level, and states are counted down to −12 eV, or −17 for Zr 4d. A shell may have gaps between its marks, so its centre is a mean and needn't be a level. Weight in a distant band can pull a mark far out, and the centre too.", "Densities of states are of both spins, and are converged to about 5%, except beside narrow peaks and in dips. Those at the Fermi level are averaged over about 0.1 eV, so beside a steep edge they take in its tail.", "The rest of the states lies in shells that aren't named, such as most elements' outer s, or in no orbital, as between the atoms. Most metals' empty p shells aren't projected on, so their neighbours' counts and shares take in part of that weight."], "caution": "The crystal's structure or ground state is in some doubt; see the notes after the results.", "structure": {"cell": {"a": 3.966, "b": 4.029, "c": 7.8}, "sites": [["Zr", "2q", 0, 0, 0.2453], ["Rh", "1b", 0.5, 0, 0], ["Rh", "1d", 0.5, 0, 0.5], ["Rh", "1e", 0, 0.5, 0], ["Pd", "1g", 0, 0.5, 0.5], ["Pd", "2t", 0.5, 0.5, 0.2493]], "relaxed_in": "r²SCAN", "starting_structure": "a calculated one from the Materials Project"}, "values": {"filled_shells": {"Zr 4d": {"electrons_per_atom": 2.9, "centre_eV": -2.9, "lower_mark_eV": -4.9, "upper_mark_eV": -0.6}, "Rh 4d": {"electrons_per_atom": 8.3, "centre_eV": -2.37, "lower_mark_eV": -4.5, "upper_mark_eV": -0.7}, "Pd 4d": {"electrons_per_atom": 9.2, "centre_eV": -3.3, "lower_mark_eV": -4.8, "upper_mark_eV": -1.3}}, "states_at_the_fermi_level_per_eV_per_atom": 0.77, "mean_states_per_eV_per_atom_in_ranges_from_the_fermi_level": {"−1.5 to 0 eV": 1.09, "−0.3 to 0 eV": 0.96, "0 to 0.3 eV": 0.68, "0 to 1.5 eV": 0.25}, "shares_at_the_fermi_level_percent": {"Rh 4d": 50, "Pd 4d": 24, "Zr 4d": 12, "the rest": 13}, "states_at_the_fermi_level_per_eV_per_atom_of_its_element": {"Zr 4d": 0.38, "Rh 4d": 1.02, "Pd 4d": 0.49}}, "ground_state": {"method": "r²SCAN", "program": "our DFT code", "energy_above_hull_meV_per_atom": 42, "magnetic_order": "ferromagnetic"}, "notes_on_the_results": {"notes": ["Within 1.5 eV of the Fermi level the density of states, per eV and atom and averaged over about 0.1 eV, is highest (1.56) at the lower end of that range. Within 1.5 eV of the Fermi level it is lowest (0.052) at +1.20 eV.", "The remaining notes are on the crystal's structure and ground state.", "DFT often gives a metal weak moments that the real one lacks, so this one's may not be real.", "The ground state leaves out spin–orbit coupling, which is strong on Rh, and can change or remove the moments, and with them the order and any gap."]}, "run_times": {"this_property": ["Our DFT code, r²SCAN single point with density of states (8 atoms, 405 k-points, 2,448-point k-mesh for the density of states, spin-polarised): 52 s on 16 vCPUs (AMD EPYC)."]}}